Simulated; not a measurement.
{"formula": "CdO", "space_group": "P6_3mc", "property": "spin–orbit splittings at the band edges", "method": {"name": "r²SCAN with spin–orbit coupling", "program": "dft", "known_error": "In our tests on 11 semiconductors with no atom heavier than tellurium, r²SCAN's split-off energies were typically 5% under the measured ones (in Carrier and Wei, arXiv:cond-mat/0403409), while its gaps are usually too narrow, and its spin splittings have had only one test against measurement (Sakano et al., arXiv:1205.3005)."}, "notes": ["The bands, and so the gap, were made self-consistent with spin–orbit coupling, with no atom moved.", "The remaining notes are on the crystal's structure and ground state.", "The gap of an oxide of Zn, Cd, In or tetravalent Sn in r²SCAN is often half the real one."], "caution": "Some of these results are doubtful; see the notes after them.", "structure": {"cell": {"a": 3.608, "c": 11.568}, "sites": [["Cd", "2a", 0, 0, 0], ["Cd", "2b", "1/3", "2/3", 0.2503], ["O", "2a", 0, 0, 0.1909], ["O", "2b", "1/3", "2/3", 0.4404]], "relaxed_in": "r²SCAN", "starting_structure": "a calculated one from the Alexandria database"}, "values": {"r²SCAN_gap_without_the_coupling_eV": 0.1, "r²SCAN_gap_with_the_coupling_eV": 0.08, "valence_top_at": "Γ", "conduction_bottom_at": "Γ", "valence_spin_splitting_meV": 0, "valence_spin_splitting_coefficient_α_eV_Å": 0.45, "conduction_spin_splitting_meV": 0, "conduction_spin_splitting_coefficient_α_eV_Å": 0.26}, "measured": ["Measured on CdO (rock-salt, Fm-3m): band gap 0.8 eV (298 K, indirect).", "Measured on CdO (Fm-3m): optical gap 2.2 eV.", "Measured on CdO (phase not stated): optical gap 2.1 eV (table mostly from optical gaps)."], "ground_state": {"method": "r²SCAN", "program": "dft", "energy_above_hull_meV_per_atom": 87, "magnetic_order": "none"}, "notes_on_the_results": {"notes": ["r²SCAN's gap with the coupling, 0.08 eV, is well under HSE06's with spin–orbit coupling, 1.02, which can make the spin splittings many times too large.", "Without the coupling, the valence edge at Γ has three levels within 56 meV. With it, the second pair of levels there lies 42 meV lower than the first, and the third 86 meV lower. The closest fit to one threefold level has a split-off energy of 51 meV, with the reverse of the coupling's sign in p orbitals. That doesn't count as a value, since without the coupling another level lies only 261 meV beyond them, and may be among those pairs.", "Without the coupling, the conduction edge isn't a threefold level that lies clear of the other bands, so it gets no split-off energy.", "Spins at the valence edge: the band's two branches lie within 1 meV of each other. Near Γ they part by 2αk, with a linear coefficient α of 0.45 eV Å across [0 0 1] and next to nothing along it. The two branches carry next to no spin. What they have is about 2% of a full spin, and its share on one axis, 50%, doesn't count.", "Spins at the conduction edge: the band's two branches lie within 1 meV of each other. Near Γ they part by 2αk, with a linear coefficient α of 0.26 eV Å across [0 0 1] and next to nothing along it. The spins circle round the point at right angles to k, in Rashba's pattern. Their component along any one axis makes up at most 50% of their squared length, with each direction of k weighted by its splitting squared. Rashba's pattern makes up 100% of the spins' squared length, with the same weights.", "The remaining notes are on the crystal's structure and ground state.", "The crystal lies 87 meV per atom above another structure of this formula, a measured one (COD 9006671) in space group Fm-3m."]}, "run_times": {"this_property": ["r²SCAN+SOC single point with band energies (8 atoms, 192 k-points, with a search for the band edges over many further k-points): 12 s on 16 vCPUs (AMD EPYC)."]}}